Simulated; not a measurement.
{"formula": "LiTlMoF6", "space_group": "C2", "property": "refractive index and optical absorption", "method": {"name": "r²SCAN+U by independent particles, moved to HSE06's gap, without excitons, local fields, phonons or spin–orbit coupling", "program": "dft", "known_error": "We have no test on magnets, and in our tests on 54 other crystals with direct gaps over 1.2 eV, it missed the refractive index measured below the gap by 3% on average."}, "notes": ["In a magnet one shift for all transitions is crude, and those within an ion's own shell, which colour many such crystals, are missing. With Tl, spin–orbit coupling could lower the edge by anything from almost nothing to about 1.2 eV, and no value from this spectrum is corrected for that. If p, d or f levels of Tl form a band edge, spin–orbit coupling mixes them, which can brighten a weak or forbidden transition, though not one that parity forbids, and can shrink the spread between polarisations.", "Spin–orbit coupling, which is left out, may change the gap and this spectrum.", "The onsets share the error of HSE06's gap. In our one test on a magnet of a 4d or 5d metal HSE06's gap was about 2 eV wider than the measured one, and in 44 magnetic insulators of 3d metals it missed by 0.7 eV on average.", "Coordinates of k are in the reciprocal axes of the conventional cell.", "The remaining notes are on the crystal's structure and ground state.", "The gap in r²SCAN+U may be too narrow, but a U on Mo or W can also open a gap in a crystal that is really a metal.", "r²SCAN+U can choose the wrong magnetic order, or give one to a crystal that really has none."], "caution": "The crystal's structure or ground state is in some doubt; see the notes after the results.", "structure": {"cell": {"a": 5.446, "b": 9.051, "c": 6.053, "beta": 91.26}, "sites": [["Li", "2a", 0, 0, 0], ["Tl", "2b", 0, 0.3135, 0.5], ["Mo", "2a", 0, 0.6568, 0], ["F", "4c", 0.1308, 0.8234, 0.174], ["F", "4c", 0.1846, 0.5214, 0.1873], ["F", "4c", 0.1942, 0.143, 0.1788]], "relaxed_in": "r²SCAN+U (U = 2.7 eV on Mo)", "starting_structure": "a calculated one from the Alexandria database"}, "values": {"refractive_index_at_long_wavelengths": 1.63, "electronic_permittivity": 2.65, "refractive_index_at_589_nm": 1.67, "refractive_index_at_589_nm_by_polarisation": {"at 38° from a": 1.64, "along b": 1.66, "at 39° from c": 1.7}, "birefringence_at_long_wavelengths": 0.046, "birefringence_at_589_nm": 0.065, "abbe_number": null, "onset_of_direct_absorption_at_1_per_μm_eV": 2.39, "onset_above_band_gap_eV": 0.07, "onset_of_direct_absorption_at_10_per_μm_eV": 5.87, "direct_absorption_at_589_nm_per_μm": 0, "efficiency_of_an_ideal_solar_cell_0.5_μm_thick_by_direct_absorption_percent": 4.1}, "ground_state": {"method": "r²SCAN+U", "program": "dft", "energy_above_hull_meV_per_atom": 24, "magnetic_order": "ferromagnetic", "kind_of_order_is_decided_in_this_method": false}, "notes_on_the_results": {"notes": ["Every transition is moved up by 0.31 eV, which makes the least direct gap 2.33 eV, as in HSE06. That is also its band gap, to within 0.02 eV.", "The transition across r²SCAN+U's least direct gap, at the zone-boundary point k = (0, 1, 0.5), is weak: its Kane energy 2|p|²/m is 0.03 eV, as a mean over polarisations. No transition at that point up to 3.0 eV higher has a mean Kane energy of 1 eV.", "Some polarisation reaches 1 per μm at 2.36 eV, and each has done so by 3.87 eV. But they don't all reach it at once until 4.83 eV.", "Up to 9 eV, the mean ε₂, smoothed by 0.1 eV, has peaks of 0.51 at 4.0 eV, 0.51 at 5.0 eV, 3.0 at 7.6 eV and 3.2 at 8.1 eV.", "The mean index doesn't rise from 656 nm to 486, where it is 1.66 and 1.65, so it has no Abbe number.", "Sunlight (AM1.5G) offers 8.6 mA/cm² above the band gap of 2.32 eV, of which a film 500 nm thick on a mirror, with no reflection at its front, absorbs 2.3. With only the radiative loss of a perfect absorber with that gap, a film's efficiency would be 4.1%.", "The remaining notes are on the crystal's structure and ground state.", "The magnetic order is undecided, since the lowest states are too close to rank with confidence.", "The gap depends on the order: in r²SCAN+U and on the same k-points, another state, with opposed spins and no net moment, has a gap that is 0.13 eV wider."]}, "run_times": {"this_property": ["HSE06 single point with band energies, 2 runs (9 atoms, 48 k-points, bands at 5 k-points, spin-polarised): 25 to 54 s each on 16 vCPUs (Intel Xeon).", "PBEsol+U single point, 2 runs (9 atoms, 3×3×3 k-mesh, spin-polarised): 9 to 15 s each on 4 vCPUs (Intel Xeon).", "PBEsol+U search for the lowest filling of the orbitals (9 atoms, 3×3×3 k-mesh, spin-polarised, light settings): 41 s on 4 vCPUs (Intel Xeon).", "r²SCAN+U single point with independent-particle optics (9 atoms, 240 k-points, 120-point k-mesh for the optics, 73 bands, k·p interpolation between the k-points, spin-polarised): 60 s on 16 vCPUs (Intel Xeon).", "r²SCAN+U single point with independent-particle optics (9 atoms, 240 k-points, 1 k-point for the optics, 20 empty bands, spin-polarised): 33 s on 16 vCPUs (Intel Xeon).", "Together these used 50 vCPU-minutes."]}}